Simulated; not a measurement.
{"title": "Selective deposition: binding and first reactions of PhPO₃H₂ [phenylphosphonic acid] on methylated amorphous SiO₂ (a model of SiOCH), with 2.8 Si–CH₃ and 1.4 OH per nm²", "notation": "A star marks what is bound to the surface.", "series": [{"series": "Selective deposition: PhPO₃H₂ [phenylphosphonic acid] on each surface", "what_changes": "the surface"}, {"series": "Selective deposition: each inhibitor on methylated amorphous SiO₂ (a model of SiOCH), with 2.8 Si–CH₃ and 1.4 OH per nm²", "what_changes": "the inhibitor"}], "method": {"slab": "The slab was cut from a glass that the learned potential PET-MAD-S 1.6 quenched from the melt, and that r²SCAN+rVV10 relaxed to zero stress. Its lower part is held, and the cut bonds there are capped with H or OH. That potential chose which silanols to condense, and CH₃ then took the place of four of the six OH that were left. One OH lies in the open, and the other is sheltered, on a Si that also bears a CH₃. r²SCAN+rVV10 relaxed that, and found none of a learned potential's annealed forms lower. For this record DFT relaxed all but the 34 held atoms of the slab's 109 (Si₂₉C₄H₂₀O₅₆), in a periodic cell of 12.05 by 12.04 Å at 91° (1.45 nm²) that is 32.5 Å high.", "dft": "Plane-wave PAW DFT, with a cutoff of 540 eV (around which the plane waves fade out), the Γ point alone, Gaussian smearing of 0.01 eV and a dipole correction. Each gas is one molecule in a box, at the same cutoff. Structures were converged on r²SCAN+rVV10's own forces, to 0.03 eV/Å unless a doubt says otherwise, by our optimiser, in which a learned potential only chooses the next point. Each energy is then a single point with a search for lower electronic states, magnetic ones included. The values in HSE06-D3(BJ), optB88-vdW, rev-vdW-DF2 and ωB97M-V are such single points on r²SCAN+rVV10's structures, and not those methods' own minima or saddles.", "search_for_poses": "Poses of the whole molecule were proposed by the learned potential PET-MAD-S 1.6.0 and another learned potential, from 480 starts and by brief heating. DFT relaxed 13 of the lowest. The bound state is the lowest that stayed whole, of those and of the reactions' own starts, and a lower one may exist.", "search_for_reactions": "The sorts of reaction were chosen by rule, from the molecule's groups and the face's sites. Each was searched with the potential PET-MAD (PET-MAD-S 1.6, learned from r²SCAN without spin), with D3(BJ) added, from many docked starts at a few sites of each kind and from the lowest poses, by climbing from half-made bonds and by driving them. A second search with a learned potential proposed further paths. DFT followed the likeliest paths of the likeliest sorts, going by their tops and by how firmly their products are held. A product is its own path's, and a lower one may lie at another site. A saddle has a negative curvature in DFT, and was followed down on both sides. No barrier was searched for between the gas, the bound state and a path's own start, unless its outcome or doubts say so. A lower path, or another reaction altogether, may exist.", "warnings": "The optimiser's points go through the program's interface for dynamics, which can warn of a trajectory's energy whenever the search jumps to an unrelated structure. A real change of electronic state at a given structure shows against its single point, and is then listed as a doubt.", "states": "All of these are r²SCAN+rVV10's, unless a key names another method. An atom's number is its place in the cell, and a bonded neighbour is any atom within about 1.3 times the sum of the covalent radii, which at a saddle can be a mere contact. Energies count from the surface before the step, with any arriving gas far away. An imaginary wavenumber is from DFT's curvature along a direction that the optimiser's model gave, so its size is a lower limit. A slab's gap and edges are those of the whole thin slab at its k-points, surface states and underside included, so they aren't the material's own. Where a molecule has no bound empty level, its LUMO is a state of its box. The dipole is the whole cell's, and is positive where its positive end is on top. Lists of vibrations hold the other atoms still, and so can give a smaller imaginary one. Positions are those of the molecule and the atoms that hold it, with the vacuum along +z."}, "known_errors": ["This method's transition states missed our check against measurements: r²SCAN+rVV10 put 18 of 19, mostly of small molecules on silicon and metals, lower against the gas than experiments do, and was off by 0.38 eV on average (76% of their mean size, or 3.7 decades in a rate at 250 °C), and rev-vdW-DF2 by 0.30 eV (59%). A second check judged r²SCAN+rVV10's mean errors by pass marks that we fixed beforehand. Its measurements are mostly of small molecules, and its desorptions mostly of weakly bound ones, near 200 K. The 55 free-energy barriers to desorption from metals were 22% off, mostly too high, which passes, but is no better than guessing one value for all (rev-vdW-DF2 was 30% off, mostly too low, and misses). Without Au and Ag r²SCAN+rVV10's error is 32%, which would miss. The 31 on bare oxides and graphite were 18% off, which passes (rev-vdW-DF2 was 29% off, and misses). The 20 prefactors of desorption were 1.5 decades off, mostly too high, which only just passes, but is no better than guessing one value for all. The 16 free-energy barriers to a first reaction on metals were 26% off, mostly too low, which misses (rev-vdW-DF2 was 26% off, mostly too low, and misses). The 14 free-energy barriers to a layer's decomposition on metals were 51% off, mostly too high, which misses, and is no better than guessing one value for all (rev-vdW-DF2 was 50% off, and misses). The worst was four times too high, in a perfect layer that left its fragments no free site, and 3 more layers gave no value. The 10 chances that a precursor reacts at a collision were 4.2 decades off, too high in 8, which misses, and is no better than guessing one value for all (rev-vdW-DF2 was 4.0 decades off, too high in 8, and misses). About half of those references are our estimates from the dose that saturates a face, whereas the calculation is for its best site. The 12 chances that H₂ or CH₄ reacts at a collision with a metal were 1.6 decades off, too high in 12, which passes (rev-vdW-DF2 was 1.0 decades off, too high in 10, and passes). The 43 full layers' densities were 27% off, which misses. On metals the outcome was right for 42 of 43 molecules that react on heating, and 18 of 27 that leave whole, which misses. Another 5 of its slowest cases hadn't ended. No rate was checked for a precursor of Mo, Ru or Hf, on a native oxide, or for any precursor on a layer.", "In r²SCAN+rVV10, 39 bound states moved by 0.02 eV on average (1% of the binding), and by 0.2 eV at most. The tops of 34 fastest reactions moved by 0.11 eV (11% of the barrier): four were lower by 0.1 to 0.5 eV, and three were higher, the worst by 0.8 and 1.2 eV. Once a slower reaction's top fell by 0.5 eV, which made it the fastest. Both searches share their potentials and their rules for sites, so they can miss the same path.", "Outside the rates, energies are electronic ones, extrapolated to no smearing, with no zero-point, thermal or entropy terms and no spin–orbit coupling. They hold for this slab and coverage, and the slab's size wasn't varied for this case.", "The face is one ideal slab, without steps, defects or impurities other than any that its description names, and it carries one such molecule in each cell.", "These are calculated steps on ideal slabs, and no forecast of whether or where a film grows, even where the methods agree. A rule that we built on such steps called 22 of 50 published cases of selective deposition rightly (44%), where always saying “no selectivity” gets 25.", "The SiOCH slab may not be in its lowest form. "], "doubts": ["This is one patch of 1.5 nm² of one glass, whose sites differ from each other and from other patches'. It has strained small rings, and hollows about 5 Å deep. Its methyls are all on top, where a real low-k film also has them inside, and often pores."], "binding": {"value": {"quantity": "adsorption energy, which is negative where it binds. With its sign turned it's the barrier to desorption, if none lies in the way of adsorption", "eV": {"r²SCAN+rVV10": -1.43, "HSE06-D3(BJ)": -1.55, "optB88-vdW": -1.62, "rev-vdW-DF2": -1.32, "ωB97M-V": -1.46}, "agreement": "The slab's 5 methods with dispersion agree on the sign, and span 0.30 eV, or 21% of r²SCAN+rVV10's value."}, "relaxed_poses_above_the_lowest_in_r²SCAN+rVV10_eV": "0.00, 0.01, 0.01, 0.04, 0.04, 0.06, 0.15, 0.23, 0.31, 0.35, 0.38, 0.42, 0.69. These are the relaxations' own energies, before any search for a lower magnetic state.", "held_by": "1 hydrogen bond between its O and the face's H and 2 hydrogen bonds between its H and the face's O", "shortest_distances_Å": {"its O to the face's H": 1.71, "its H to the face's O": 1.79}, "states": {"the surface alone": {"bonded_neighbours_Å": {"O77": "Si69 1.61, Si74 1.62", "H107": "O106 0.96"}, "bader_charges_e": {"O77": -1.68, "H107": 0.61}, "gap_eV": {"r²SCAN+rVV10": 6.29, "HSE06-D3(BJ)": 7.33}, "band_edges_from_the_vacuum_eV": {"r²SCAN+rVV10": {"highest_filled": -7.73, "lowest_empty": -1.43}, "HSE06-D3(BJ)": {"highest_filled": -8.57, "lowest_empty": -1.24}}, "dipole_e_Å": -0.13}, "the free molecule": {"bonded_neighbours_Å": {"O110": "P111 1.47", "P111": "O110 1.47, O112 1.59, O113 1.61, C114 1.78", "H121": "O113 0.96"}, "bader_charges_e": {"O110": -1.53, "P111": 3.65, "H121": 0.61}, "homo_lumo_gap_eV": {"r²SCAN+rVV10": 5.07, "HSE06-D3(BJ)": 5.81}}, "the bound molecule": {"bonded_neighbours_Å": {"O77": "Si69 1.63, Si74 1.64", "H107": "O106 0.98", "O110": "P111 1.48", "P111": "O110 1.48, O113 1.57, O112 1.59, C114 1.79", "H121": "O113 0.98"}, "bader_charges_e": {"O77": -1.68, "H107": 0.67, "O110": -1.53, "P111": 3.68, "H121": 0.66, "sum over the atoms from the gas": -0.01}, "gap_eV": {"r²SCAN+rVV10": 5.03, "HSE06-D3(BJ)": 5.85}, "dipole_e_Å": -0.21}}, "vibrations": {"method": "r²SCAN+rVV10, harmonic, with imaginary wavenumbers written as negative", "moving_atoms": "C6H8O5P", "zero_point_energy_less_the_reactants_eV": 0.06, "wavenumbers_per_cm": [3555, 3427, 3280, 3186, 3178, 3171, 3163, 3157, 1629, 1609, 1514, 1466, 1364, 1334, 1260, 1206, 1184, 1155, 1106, 1099, 1086, 1052, 1021, 1019, 1008, 1000, 959, 951, 948, 907, 887, 875, 770, 722, 718, 686, 631, 604, 576, 525, 522, 505, 450, 429, 408, 394, 339, 321, 301, 292, 279, 177, 146, 124, 96, 88, 54, 48, 41, 31]}, "positions_Å": "Si69 30.09 11.23 14.41; Si74 31.31 13.91 14.93; O77 30.15 12.75 14.99; O106 23.07 13.00 15.87; H107 24.00 13.31 15.78; O110 25.56 13.92 15.40; P111 26.94 14.39 15.58; O112 27.73 14.63 14.23; O113 27.85 13.39 16.39; C114 27.06 15.95 16.45; C115 26.75 15.99 17.82; C116 26.76 17.21 18.49; C117 27.08 18.38 17.81; C118 27.39 18.34 16.46; C119 27.39 17.12 15.78; H120 27.15 14.48 13.46; H121 28.66 13.10 15.91; H122 26.50 15.08 18.35; H123 26.52 17.24 19.54; H124 27.08 19.33 18.33; H125 27.64 19.25 15.93; H126 27.63 17.09 14.72"}, "reactions": [{"sort": "condensation of its O–H with the face's O–H group", "equation": "OH* + PhPO₃H₂ → C₆H₆O₃P* + H₂O", "reacting_bonds": {"where_the_path's_search_began": "in place of an OH bonded to one Si, with the acid's other oxygen binding", "bonds_to_form": ["H120–O106", "Si71–O110"], "bonds_to_break": ["O112–H120", "Si71–O106"]}, "outcome": "One saddle was found on the path. At the path's start the molecule had already made a five-fold adduct with the face. Driven back in DFT, that met no clear barrier. The product has a lower form, which a learned potential found and DFT relaxed, and the way to it wasn't calculated. DFT relaxed another start at this site to a minimum with the by-product still adsorbed, and that gives the products on the surface. No way to it was joined.", "values": [{"quantity": "barrier, from the bound molecule to the highest saddle", "eV": {"r²SCAN+rVV10": 0.95, "HSE06-D3(BJ)": 1.07, "optB88-vdW": 1.1, "rev-vdW-DF2": 0.96, "ωB97M-V": 0.98}, "agreement": "The slab's 5 methods with dispersion span 0.15 eV, or 16% of r²SCAN+rVV10's value."}, {"quantity": "energy of the highest saddle, from the reactants apart", "eV": {"r²SCAN+rVV10": -0.48, "HSE06-D3(BJ)": -0.48, "optB88-vdW": -0.52, "rev-vdW-DF2": -0.36, "ωB97M-V": -0.48}, "agreement": "The slab's 5 methods with dispersion agree on the sign, and span 0.16 eV, or 33% of r²SCAN+rVV10's value."}, {"quantity": "reaction energy with all the products on the surface, from the reactants apart", "eV": {"r²SCAN+rVV10": -1.28, "HSE06-D3(BJ)": -1.34, "optB88-vdW": -1.38, "rev-vdW-DF2": -1.11, "ωB97M-V": -1.32}, "agreement": "The slab's 5 methods with dispersion agree on the sign, and span 0.27 eV, or 21% of r²SCAN+rVV10's value."}, {"quantity": "reaction energy with the by-product in the gas, from the reactants apart"}, {"quantity": "the same, with the product in its settled form", "eV": {"r²SCAN+rVV10": -0.53, "HSE06-D3(BJ)": -0.64, "optB88-vdW": -0.63, "rev-vdW-DF2": -0.45, "ωB97M-V": -0.6}, "agreement": "The slab's 5 methods with dispersion agree on the sign, and span 0.19 eV, or 36% of r²SCAN+rVV10's value."}, {"quantity": "desorption energy of the by-product, which includes the surface's relaxation afterwards, with no barrier searched for"}], "states": [{"state": "the path's start", "is": "a minimum", "energy_eV": -0.99, "lengths_Å": {"H120–O106": 1.62, "Si71–O110": 1.88, "O112–H120": 1.01, "Si71–O106": 1.7}, "bonded_neighbours_Å": {"Si71": "O78 1.64, O66 1.68, O106 1.70, O65 1.70, O110 1.88", "O106": "H107 0.96, Si71 1.70", "O110": "P111 1.51, Si71 1.88", "O112": "H120 1.01, P111 1.57", "H120": "O112 1.01"}, "bader_charges_e": {"Si71": 3.37, "O106": -1.41, "O110": -1.59, "O112": -1.46, "H120": 0.66, "sum over the atoms from the gas": -0.03}, "gap_eV": {"r²SCAN+rVV10": 4.95, "HSE06-D3(BJ)": 5.79}, "dipole_e_Å": 0.51}, {"state": "the saddle", "is": "a saddle", "energy_eV": -0.48, "lengths_Å": {"H120–O106": 1.0, "Si71–O110": 1.68, "O112–H120": 1.63, "Si71–O106": 2.16}, "angles_deg": {"O112–H120–O106": 154, "Si71–O106–H120": 114, "O106–Si71–O110": 80}, "imaginary_wavenumber_per_cm": 91, "bonded_neighbours_Å": {"Si71": "O66 1.65, O78 1.65, O65 1.65, O110 1.68, O106 2.16", "O106": "H107 0.96, H120 1.00, Si71 2.16", "O110": "P111 1.57, Si71 1.68", "O112": "P111 1.49", "H120": "O106 1.00"}, "bader_charges_e": {"Si71": 3.36, "O106": -1.27, "O110": -1.64, "O112": -1.52, "H120": 0.66}, "gap_eV": {"r²SCAN+rVV10": 5.12, "HSE06-D3(BJ)": 5.87}, "dipole_e_Å": 0.22}, {"state": "the path's end", "is": "a minimum", "energy_eV": -0.83, "lengths_Å": {"H120–O106": 0.97, "Si71–O110": 1.63, "O112–H120": 1.87, "Si71–O106": 3.82}, "bonded_neighbours_Å": {"Si71": "O78 1.61, O65 1.61, O110 1.63, O66 1.63", "O106": "H107 0.96, H120 0.97", "O110": "P111 1.58, Si71 1.63", "O112": "P111 1.47", "H120": "O106 0.97"}, "bader_charges_e": {"Si71": 3.36, "O106": -1.19, "O110": -1.64, "O112": -1.52, "H120": 0.61}, "gap_eV": {"r²SCAN+rVV10": 4.86, "HSE06-D3(BJ)": 5.86}, "dipole_e_Å": 0.12}, {"state": "the surface after the step", "is": "a minimum", "lengths_Å": {"Si71–O110": 1.63}, "bonded_neighbours_Å": {"Si71": "O78 1.61, O65 1.61, O110 1.63, O66 1.63", "O110": "P111 1.59, Si71 1.63", "O112": "P111 1.46"}, "bader_charges_e": {"Si71": 3.36, "O110": -1.64, "O112": -1.52}, "gap_eV": {"r²SCAN+rVV10": 5.1, "HSE06-D3(BJ)": 5.87}, "band_edges_from_the_vacuum_eV": {"r²SCAN+rVV10": {"highest_filled": -6.66, "lowest_empty": -1.57}, "HSE06-D3(BJ)": {"highest_filled": -7.12, "lowest_empty": -1.24}}, "dipole_e_Å": 0.02}, {"state": "the leaving gas", "is": "a molecule of H₂O", "lengths_Å": {"H120–O106": 0.96}, "bonded_neighbours_Å": {"O106": "H120 0.96, H107 0.96", "H120": "O106 0.96"}, "bader_charges_e": {"O106": -1.14, "H120": 0.57}, "homo_lumo_gap_eV": {"r²SCAN+rVV10": 7.22, "HSE06-D3(BJ)": 7.97}}, {"state": "the settled product", "bonded_neighbours_Å": {"Si71": "O78 1.60, O65 1.61, O66 1.63, O110 1.64", "O110": "P111 1.59, Si71 1.64", "O112": "P111 1.47"}, "bader_charges_e": {"Si71": 3.36, "O110": -1.64, "O112": -1.53}, "gap_eV": {"r²SCAN+rVV10": 5.04, "HSE06-D3(BJ)": 5.84}, "dipole_e_Å": 0.19}, {"state": "the products together on the surface", "bonded_neighbours_Å": {"Si71": "O78 1.61, O65 1.61, O66 1.63, O110 1.64", "O106": "H107 0.97, H120 0.97", "O110": "P111 1.58, Si71 1.64", "O112": "P111 1.48", "H120": "O106 0.97"}, "bader_charges_e": {"Si71": 3.36, "O106": -1.21, "O110": -1.64, "O112": -1.54, "H120": 0.62}, "gap_eV": {"r²SCAN+rVV10": 5.0, "HSE06-D3(BJ)": 5.79}, "dipole_e_Å": 0.03}], "vibrations_at_its_top": {"method": "r²SCAN+rVV10, harmonic, with imaginary wavenumbers written as negative", "moving_atoms": "C6H8O6PSi", "zero_point_energy_less_the_reactants_eV": 0.06, "wavenumbers_per_cm": [3837, 3507, 3188, 3182, 3173, 3164, 3157, 3058, 1632, 1614, 1598, 1516, 1469, 1365, 1336, 1221, 1205, 1185, 1152, 1101, 1085, 1070, 1051, 1020, 1016, 998, 992, 984, 948, 916, 869, 832, 770, 752, 716, 711, 686, 631, 609, 586, 570, 541, 527, 482, 469, 443, 413, 404, 378, 347, 343, 337, 315, 291, 284, 245, 189, 175, 156, 140, 82, 54, 37, 24, 23, -68]}, "positions_Å": {"the saddle": "O65 10.80 1.77 13.47; O66 10.65 -0.90 13.85; Si71 10.39 0.57 14.54; O78 8.80 0.97 14.60; O106 12.52 0.76 14.86; H107 12.91 1.63 14.71; O110 10.46 0.28 16.19; P111 11.23 -0.72 17.13; O112 12.70 -0.60 17.03; O113 10.66 -2.16 16.83; C114 10.56 -0.33 18.74; C115 11.43 -0.15 19.82; C116 10.93 0.15 21.07; C117 9.55 0.27 21.26; C118 8.68 0.09 20.19; C119 9.19 -0.21 18.93; H120 12.84 0.37 15.72; H121 11.23 -2.74 16.28; H122 12.50 -0.25 19.65; H123 11.60 0.29 21.91; H124 9.16 0.51 22.24; H125 7.62 0.19 20.33; H126 8.51 -0.34 18.09", "the surface after the step": "O65 10.76 1.80 13.43; O66 10.56 -0.84 13.79; Si71 10.29 0.63 14.44; O78 8.77 0.98 14.83; O110 11.19 0.72 15.79; P111 11.75 -0.33 16.85; O112 13.20 -0.56 16.76; O113 10.84 -1.62 16.63; C114 11.17 0.34 18.40; C115 12.08 0.61 19.42; C116 11.63 1.14 20.62; C117 10.28 1.39 20.81; C118 9.37 1.12 19.80; C119 9.81 0.60 18.59; H121 11.32 -2.40 16.31; H122 13.13 0.41 19.25; H123 12.34 1.36 21.41; H124 9.93 1.80 21.75; H125 8.31 1.32 19.95; H126 9.10 0.39 17.80"}}, {"sort": "scission of its O–H bond", "equation": "PhPO₃H₂ → C₆H₆O₃P* + H*, by O–H scission, opening one of the face's Si–O bonds", "reacting_bonds": {"where_the_path's_search_began": "with the molecule's H brought to an O atom bonded to two Si, and its O to a Si atom bonded to one C and three O, across the bond between those", "bonds_to_form": ["H120–O70", "O110–Si72"], "bonds_to_break": ["O112–H120", "O70–Si72"]}, "outcome": "One saddle was found on the path. Another proposed path has a saddle 0.24 eV lower in r²SCAN+rVV10, but was passed over, as its product was poorer or its other stages higher or not found.", "values": [{"quantity": "barrier, from the bound molecule to the highest saddle", "eV": {"r²SCAN+rVV10": 1.73, "HSE06-D3(BJ)": 1.83, "optB88-vdW": 1.76, "rev-vdW-DF2": 1.67, "ωB97M-V": 1.72}, "agreement": "The slab's 5 methods with dispersion span 0.16 eV, or 9% of r²SCAN+rVV10's value."}, {"quantity": "energy of the highest saddle, from the reactants apart", "eV": {"r²SCAN+rVV10": 0.3, "HSE06-D3(BJ)": 0.28, "optB88-vdW": 0.13, "rev-vdW-DF2": 0.35, "ωB97M-V": 0.26}, "agreement": "The slab's 5 methods with dispersion agree on the sign, and span 0.22 eV, or 73% of r²SCAN+rVV10's value."}, {"quantity": "reaction energy with all the products on the surface, from the reactants apart", "eV": {"r²SCAN+rVV10": -0.59, "HSE06-D3(BJ)": -0.7, "optB88-vdW": -0.76, "rev-vdW-DF2": -0.53, "ωB97M-V": -0.62}, "agreement": "The slab's 5 methods with dispersion agree on the sign, and span 0.23 eV, or 39% of r²SCAN+rVV10's value."}], "states": [{"state": "the saddle", "is": "a saddle", "energy_eV": 0.3, "lengths_Å": {"H120–O70": 1.01, "O110–Si72": 1.75, "O112–H120": 1.67, "O70–Si72": 2.18}, "angles_deg": {"O112–H120–O70": 160, "Si72–O70–H120": 106, "O70–Si72–O110": 78}, "imaginary_wavenumber_per_cm": 103, "bonded_neighbours_Å": {"O70": "H120 1.01, Si79 1.66, Si72 2.18", "Si72": "O108 1.64, O60 1.67, O110 1.75, O70 2.18, C102 1.87", "O110": "P111 1.54, Si72 1.75", "O112": "P111 1.49", "H120": "O70 1.01"}, "bader_charges_e": {"O70": -1.51, "Si72": 3.21, "O110": -1.62, "O112": -1.53, "H120": 0.65, "sum over the atoms from the gas": -0.17}, "gap_eV": {"r²SCAN+rVV10": 4.94, "HSE06-D3(BJ)": 5.73}, "dipole_e_Å": 0.19}, {"state": "the path's end", "is": "a minimum", "energy_eV": -0.59, "lengths_Å": {"H120–O70": 1.0, "O110–Si72": 1.68, "O112–H120": 1.6, "O70–Si72": 3.2}, "bonded_neighbours_Å": {"O70": "H120 1.00, Si79 1.61", "Si72": "O60 1.63, O108 1.63, O110 1.68, C102 1.84", "O110": "P111 1.58, Si72 1.68", "O112": "P111 1.48", "H120": "O70 1.00"}, "bader_charges_e": {"O70": -1.51, "Si72": 3.23, "O110": -1.64, "O112": -1.52, "H120": 0.67, "sum over the atoms from the gas": -0.16}, "gap_eV": {"r²SCAN+rVV10": 4.97, "HSE06-D3(BJ)": 5.73}, "dipole_e_Å": -0.12}]}], "rates": {"about": "Rates are by transition-state theory, from each named method's energies on r²SCAN+rVV10's structures, with a value for each temperature. The spread is the range of the methods' logarithms. rev-vdW-DF2 and optB88-vdW are close kin, so their agreement shows little. Gases are ideal, with their translation, rigid rotation, symmetry number and spin. Calculated vibrations are r²SCAN+rVV10's harmonic ones, of the whole molecule and of the surface's light atoms that it engages. A small imaginary one counts as real, and any under 50 cm⁻¹ is raised to that. Estimated vibrations come from a rule of ours, which turns a gas's rigid motions into soft vibrations and is fitted to calculated ones, so their prefactors are only typical ones. On 919 calculated states, most of them outside that fit, it misses the free energy's thermal part by 12% on average (about 13-fold in a rate at 280 °C), and by far more with bulky ligands, so it's shifted to match a like calculated state where there is one. Every site is taken to cover 0.2 nm², to match the calculated one, to ignore its neighbours and to trap each molecule that strikes it while it's empty. Desorption follows from that by detailed balance. “At once” marks a constant over kT/h, about 10¹³ s⁻¹, where this theory fails and no spread is given. A reaction's rate is how fast an unreacted site is converted for good, if that were its only reaction. A product can fall back until its by-product leaves, or until a further step uses it up, which is assumed to take a second. Only the time that a site spends unreacted is counted, so a rate can exceed that step's. The rate includes the wait for a molecule, so it can't exceed the collisions, and methods that all reach that limit may still differ on the barrier. Tunnelling, other conformers and a weakly bound molecule's free gliding are left out, so the spread isn't the whole error. These are single steps on an ideal face, and not rates of growth.", "celsius": [150, 250, 350, 450], "gas_pressure_Pa": 10, "log10_collisions_with_a_site_per_second": [4.3, 4.3, 4.2, 4.2], "the_whole_molecule": {"vibrations": "calculated", "entropy_of_adsorption_J_per_mol_K_at_250_C_and_1_bar": -215, "desorption": {"log10_prefactor_per_second_at_250_C": 19.3, "arrhenius_activation_energy_eV_at_250_C": {"r²SCAN+rVV10": 1.34, "rev-vdW-DF2": 1.23, "optB88-vdW": 1.54, "HSE06-D3(BJ)": 1.46, "ωB97M-V": 1.37}, "log10_rate_constant_per_second": {"r²SCAN+rVV10": [3.3, 6.4, 8.4, 9.9], "rev-vdW-DF2": [4.6, 7.4, 9.3, 10.7], "optB88-vdW": [1.0, 4.5, 6.8, 8.5], "HSE06-D3(BJ)": [1.9, 5.2, 7.5, 9.1], "ωB97M-V": [2.9, 6.0, 8.2, 9.7], "spread": [3.6, 2.9, 2.5, 2.2]}}, "log10_share_of_sites_taken_if_it_did_not_react": {"r²SCAN+rVV10": [0.0, -2.1, -4.2, -5.7], "rev-vdW-DF2": [-0.5, -3.2, -5.1, -6.5], "optB88-vdW": [0.0, -0.4, -2.6, -4.3], "HSE06-D3(BJ)": [0.0, -1.0, -3.2, -4.9], "ωB97M-V": [0.0, -1.8, -3.9, -5.5], "spread": [0.5, 2.8, 2.5, 2.2]}}, "reactions": [{"equation": "OH* + PhPO₃H₂ → C₆H₆O₃P* + H₂O", "vibrations": "calculated", "over_its_transition_state_from_the_bound_molecule": {"log10_prefactor_per_second_at_250_C": 12.4, "arrhenius_activation_energy_eV_at_250_C": {"r²SCAN+rVV10": 0.96, "rev-vdW-DF2": 0.97, "optB88-vdW": 1.11, "HSE06-D3(BJ)": 1.08, "ωB97M-V": 0.99}, "log10_rate_constant_per_second": {"r²SCAN+rVV10": [0.9, 3.1, 4.6, 5.7], "rev-vdW-DF2": [0.8, 3.0, 4.5, 5.6], "optB88-vdW": [-0.9, 1.6, 3.4, 4.6], "HSE06-D3(BJ)": [-0.5, 2.0, 3.7, 4.9], "ωB97M-V": [0.6, 2.8, 4.3, 5.5], "spread": [1.8, 1.5, 1.2, 1.1]}}, "log10_reverse_rate_constant_per_second": {"r²SCAN+rVV10": [2.4, 4.2, 5.4, 6.3], "rev-vdW-DF2": [2.9, 4.6, 5.8, 6.6], "optB88-vdW": [1.7, 3.7, 5.0, 5.9], "HSE06-D3(BJ)": [1.7, 3.7, 5.0, 5.9], "ωB97M-V": [2.0, 3.8, 5.1, 6.0], "spread": [1.2, 0.9, 0.8, 0.7]}, "desorption_of_its_by_product": {"log10_prefactor_per_second_at_250_C": 16.2, "arrhenius_activation_energy_eV_at_250_C": {"r²SCAN+rVV10": 0.84, "rev-vdW-DF2": 0.71, "optB88-vdW": 0.83, "HSE06-D3(BJ)": 0.78, "ωB97M-V": 0.82}, "log10_rate_constant_per_second": {"r²SCAN+rVV10": [6.2, 8.1, 9.4, 10.3], "rev-vdW-DF2": [7.7, 9.4, 10.4, 11.2], "optB88-vdW": [6.3, 8.2, 9.5, 10.4], "HSE06-D3(BJ)": [6.9, 8.7, 9.9, 10.7], "ωB97M-V": [6.4, 8.3, 9.5, 10.4], "spread": [1.5, 1.3, 1.0, 0.9]}}, "log10_chance_that_a_colliding_molecule_reacts_before_it_leaves": {"r²SCAN+rVV10": [-2.4, -3.3, -3.8, -4.2], "rev-vdW-DF2": [-3.8, -4.4, -4.8, -5.1], "optB88-vdW": [-1.9, -2.8, -3.5, -3.9], "HSE06-D3(BJ)": [-2.3, -3.2, -3.8, -4.2], "ωB97M-V": [-2.3, -3.2, -3.8, -4.2], "spread": [1.9, 1.6, 1.3, 1.2]}, "log10_rate_per_site_per_second_if_it_were_the_only_reaction": {"r²SCAN+rVV10": [0.9, 1.0, 0.4, 0.0], "rev-vdW-DF2": [0.3, -0.1, -0.6, -0.9], "optB88-vdW": [-0.9, 1.2, 0.7, 0.3], "HSE06-D3(BJ)": [-0.5, 1.0, 0.4, 0.0], "ωB97M-V": [0.5, 1.0, 0.4, 0.0], "spread": [1.8, 1.3, 1.3, 1.2]}}, {"equation": "PhPO₃H₂ → C₆H₆O₃P* + H*, by O–H scission, opening one of the face's Si–O bonds", "note": "By r²SCAN+rVV10 at 150 °C its product mostly falls back, so its rate rests on the assumed further step, and would be higher if that is quicker.", "vibrations": "calculated and estimated", "over_its_transition_state_from_the_bound_molecule": {"log10_prefactor_per_second_at_250_C": 12.4, "log10_rate_constant_per_second": {"r²SCAN+rVV10": [-8.4, -4.4, -1.7, 0.2], "rev-vdW-DF2": [-7.6, -3.8, -1.2, 0.7], "optB88-vdW": [-8.7, -4.7, -1.9, 0.0], "HSE06-D3(BJ)": [-9.5, -5.3, -2.5, -0.4], "ωB97M-V": [-8.3, -4.3, -1.6, 0.3], "spread": [1.9, 1.5, 1.3, 1.1]}}, "log10_rate_per_site_per_second_if_it_were_the_only_reaction": {"r²SCAN+rVV10": [-10.3, -10.5, -11.4, -12.0], "rev-vdW-DF2": [-10.1, -11.1, -11.9, -12.4], "optB88-vdW": [-10.6, -9.1, -10.1, -10.9], "HSE06-D3(BJ)": [-10.4, -9.5, -10.5, -11.2], "ωB97M-V": [-10.4, -10.3, -11.2, -11.8], "spread": [0.5, 2.0, 1.8, 1.5]}}]}, "run_times": ["placing of the adsorbate's starts, by geometry alone: 6 s on 4 vCPUs (AMD EPYC).", "relaxations with a learned potential, and not DFT, 2 runs (126 atoms): 3 to 95 s each on one shared H100.", "anneals by molecular dynamics, and relaxations with a learned potential, and not DFT, 3 runs (123 to 126 atoms): 38 to 90 s each on one shared H100.", "search for poses with the learned potential PET-MAD-S 1.6.0 and D3 (126 atoms): 3,243 s on 16 vCPUs (AMD EPYC).", "r²SCAN+rVV10 relaxation, with the learned potential PET-MAD choosing the steps, 22 runs (109 to 126 atoms): 40 to 156 s each on 16 vCPUs (AMD EPYC, Intel Xeon).", "r²SCAN+rVV10 single point, with a search for lower electronic states, 17 runs (109 to 126 atoms): 48 to 306 s each on 16 vCPUs (AMD EPYC, Intel Xeon).", "r²SCAN+rVV10 relaxation of a molecule in the DFT code, with the learned potential PET-MAD choosing the steps, 2 runs (3 to 17 atoms): 13 to 29 s each on 8 vCPUs (AMD EPYC).", "r²SCAN+rVV10 single point of a molecule in the DFT code, with a search for lower electronic states, 2 runs (3 to 17 atoms): 13 to 55 s each on 8 vCPUs (AMD EPYC).", "search for the step's paths with the learned potential PET-MAD and D3(BJ), 2 runs (126 atoms): 8,701 to 11,329 s each on 16 vCPUs (AMD EPYC).", "first guesses at the step's saddles with the learned potential PET-MAD and D3(BJ), 2 runs (126 atoms): 542 to 578 s each on 16 vCPUs (AMD EPYC).", "searches for saddles and their ends with a learned potential, and not DFT, 6 runs (126 atoms): 31 to 433 s each on one shared H100.", "turning groups about their bonds, with no energies, 2 runs: 2 to 3 s each on 4 vCPUs (Intel Xeon).", "checks of the proposed structures with the learned potential PET-MAD and D3(BJ), 2 runs (126 atoms): 143 to 315 s each on 8 vCPUs (Intel Xeon).", "r²SCAN+rVV10 search for saddles and their ends in the DFT code, with the learned potential PET-MAD choosing the steps, 2 runs (126 atoms): 924 to 2,554 s each on 32 vCPUs (AMD EPYC, Intel Xeon).", "rev-vdW-DF2 single point, with a search for lower electronic states, 4 runs (109 to 126 atoms): 34 to 138 s each on 16 vCPUs (AMD EPYC, Intel Xeon).", "optB88-vdW single point, with a search for lower electronic states, 4 runs (109 to 126 atoms): 43 to 162 s each on 16 vCPUs (AMD EPYC, Intel Xeon).", "HSE06-D3(BJ) single point, with a search for lower electronic states, 3 runs (123 to 126 atoms): 174 to 263 s each on 16 vCPUs (AMD EPYC, Intel Xeon).", "ωB97M-V single point, with a search for lower electronic states, 3 runs (123 to 126 atoms): 649 to 753 s each on 16 vCPUs (AMD EPYC, Intel Xeon).", "rev-vdW-DF2 single point of a molecule in the DFT code, with a search for lower electronic states, 2 runs (3 to 17 atoms): 10 to 54 s each on 8 vCPUs (AMD EPYC).", "optB88-vdW single point of a molecule in the DFT code, with a search for lower electronic states, 2 runs (3 to 17 atoms): 10 to 43 s each on 8 vCPUs (AMD EPYC).", "HSE06-D3(BJ) single point of a molecule in the DFT code, with a search for lower electronic states (17 atoms): 81 s on 16 vCPUs (Intel Xeon).", "ωB97M-V single point of a molecule in the DFT code, with a search for lower electronic states (17 atoms): 74 s on 16 vCPUs (AMD EPYC).", "HSE06-D3(BJ) single point of a molecule in the DFT code, with a search for lower electronic states (3 atoms): 11 s on 8 vCPUs (AMD EPYC).", "ωB97M-V single point of a molecule in the DFT code, with a search for lower electronic states (3 atoms): 29 s on 8 vCPUs (AMD EPYC).", "HSE06-D3(BJ) single point, with a search for lower electronic states (109 atoms): 16 s on one H200.", "ωB97M-V single point, with a search for lower electronic states (109 atoms): 32 s on one H200.", "rev-vdW-DF2 single points on 4 structures in the DFT code, with a search for lower electronic states (126 atoms): 293 s on 16 vCPUs (Intel Xeon).", "optB88-vdW single points on 4 structures in the DFT code, with a search for lower electronic states (126 atoms): 138 s on 16 vCPUs (AMD EPYC).", "HSE06-D3(BJ) single points on 4 structures in the DFT code, with a search for lower electronic states (126 atoms): 1,416 s on 16 vCPUs (Intel Xeon).", "ωB97M-V single points on 4 structures in the DFT code, with a search for lower electronic states (126 atoms): 3,227 s on 16 vCPUs (Intel Xeon).", "rev-vdW-DF2 single points on 3 structures in the DFT code, with a search for lower electronic states (126 atoms): 1,605 s on 16 vCPUs (Intel Xeon).", "optB88-vdW single points on 3 structures in the DFT code, with a search for lower electronic states (126 atoms): 205 s on 16 vCPUs (Intel Xeon).", "HSE06-D3(BJ) single points on 3 structures in the DFT code, with a search for lower electronic states (126 atoms): 1,690 s on 16 vCPUs (Intel Xeon).", "ωB97M-V single points on 3 structures in the DFT code, with a search for lower electronic states (126 atoms): 6,378 s on 16 vCPUs (Intel Xeon).", "r²SCAN+rVV10 force constants by finite differences in the DFT code, 14 runs (109 to 126 atoms): 360 to 2,047 s each on 16 vCPUs (AMD EPYC, Intel Xeon).", "r²SCAN+rVV10 force constants by finite differences in the DFT code, 2 runs (3 to 17 atoms): 44 to 1,446 s each on 8 vCPUs (AMD EPYC, Intel Xeon).", "r²SCAN+rVV10 search for saddles and their ends in the DFT code, with the learned potential PET-MAD choosing the steps (126 atoms): 472 s on 16 vCPUs (Intel Xeon)."]}